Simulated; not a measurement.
{"series": "Be on Ta's site in different crystals", "what_changes": "the host, in order of its band gap", "about": "These values are gathered from the members' own records, and the series may have further members that aren't given here. A pair of members is compared in the methods that have both. The methods disagree on it if two put it in opposite orders, each by more than any stated margin, and it's otherwise too close to tell if one is within that margin. Signs are counted likewise. A percentage is null where the mean size is within the margin. Agreement between methods doesn't show that they're right.", "quantities": [{"quantity": "the donor level, at which it stops being positive, in eV below the conduction-band bottom", "methods_and_checks": ["Each member is one guest atom in a supercell at one k-point, corrected for the cell's size, and usually by a larger cell in r²SCAN, which in narrow gaps has four. With VASP its structures were searched for in PBEsol and relaxed in r²SCAN, with rVV10 where that is named. The hybrids HSE06 and DD-RSH-CAM, in our DFT code, start mainly from those and from each other's, and r²SCAN's levels are set against HSE06's band edges, so the three aren't independent. Spin–orbit coupling is left out. Where an element has several sites, members may be on different ones. A value that isn't settled is left out, and the members' own records have further doubts. On 104 measured levels r²SCAN was 14% of the gap off on average, which passed our mark. It missed on 3d metals on a site and in Ge. On 105 measured levels HSE06 was 13% of the gap off on average, which passed our mark. It missed on 3d metals on a site, on interstitials and in Ge. On 98 measured levels DD-RSH-CAM was 16% of the gap off on average, which passed our mark. It missed on 3d metals on a site, on interstitials, in Ge, on single acceptors, on interstitial hydrogen and on 3d metals. The tests of the method as it's run here weren't blind: the calculation, and our rules for which values count, were refined after results on those cases had been seen, though nothing was fitted to them. In earlier blind tests against measurement, all three passed our mark on hydrogen and missed it on single donors, and r²SCAN passed it on 3d metals and missed it on single acceptors. A level in the gap is never negative, so the tally of signs says nothing here."], "members": [{"member": "Ta3N5 (Cmcm)", "note": "It is (+1/−3) in r²SCAN. It isn't settled in HSE06 and DD-RSH-CAM.", "r²SCAN": 1.07}, {"member": "Ta2O5 (C2/c)", "note": "It is (+2/0) in DD-RSH-CAM.", "r²SCAN": 3.15, "HSE06": 3.13, "DD-RSH-CAM": 3.52}, {"member": "LiTaO3 (R3c)", "r²SCAN": 3.48, "HSE06": 3.38, "DD-RSH-CAM": 3.8}], "agreement": {"margin": 0.05, "all methods": {"on_each_member's_sign": {"agree": 2, "disagree": 0}, "on_each_pair's_order": {"agree": 1, "disagree": 0}}, "HSE06 against r²SCAN": {"on_each_member's_sign": {"agree": 2, "disagree": 0}, "on_each_pair's_order": {"agree": 1, "disagree": 0}, "mean_difference": -0.06, "mean_absolute_difference_as_percent_of_the_mean_size": 1.8, "mean_absolute_difference_in_changes_between_members_as_percent_of_their_mean_size": 24.2}, "DD-RSH-CAM against r²SCAN": {"on_each_member's_sign": {"agree": 2, "disagree": 0}, "on_each_pair's_order": {"agree": 1, "disagree": 0}, "mean_difference": 0.345, "mean_absolute_difference_as_percent_of_the_mean_size": 10.4, "mean_absolute_difference_in_changes_between_members_as_percent_of_their_mean_size": 15.2}}}, {"quantity": "formation energy from the elements at 0 K, with the Fermi level in mid-gap, in eV", "methods_and_checks": ["The guest comes from its element at 0 K, and any atom that it replaces returns to its own, so no compound limits their chemical potentials. The Fermi level is in the middle of HSE06's gap, and each method has its own lowest charge there. The elements have r²SCAN's structures and magnetic orders in each method, but for weak moments and moves worth under 0.05 eV, and any change that r²SCAN found in a larger supercell is added in each. Unless it's noted otherwise, the r²SCAN and rev-vdW-DF2 values are VASP's, shifted by our DFT code's difference from it on single points in r²SCAN. The HSE06 value comes from the same code and supercells as its levels, with no dispersion forces. The rev-vdW-DF2 value comes from single points in VASP on r²SCAN's structures and spins, at each charge within 0.5 eV of the lowest in r²SCAN. HSE06's and rev-vdW-DF2's formation energies haven't been checked against measurements."], "members": [{"member": "Ta3N5 (Cmcm)", "note": "The charge in mid-gap is +1 in r²SCAN, −3 in rev-vdW-DF2.", "r²SCAN": 4.87, "rev-vdW-DF2": 4.49}, {"member": "Ta2O5 (C2/c)", "note": "HSE06's value rests on elemental Ta, and a hybrid is poorly suited to a metal with partly filled d bands.", "r²SCAN": 5.96, "HSE06": 6.01, "rev-vdW-DF2": 5.51}, {"member": "LiTaO3 (R3c)", "note": "HSE06's value rests on elemental Ta, and a hybrid is poorly suited to a metal with partly filled d bands.", "r²SCAN": 6.39, "HSE06": 6.45, "rev-vdW-DF2": 5.93}], "agreement": {"margin": 0.1, "all methods": {"on_each_member's_sign": {"agree": 3, "disagree": 0}, "on_each_pair's_order": {"agree": 3, "disagree": 0}}, "rev-vdW-DF2 against r²SCAN": {"on_each_member's_sign": {"agree": 3, "disagree": 0}, "on_each_pair's_order": {"agree": 3, "disagree": 0}, "mean_difference": -0.43, "mean_absolute_difference_as_percent_of_the_mean_size": 7.5, "mean_absolute_difference_in_changes_between_members_as_percent_of_their_mean_size": 5.3}, "HSE06 against r²SCAN": {"on_each_member's_sign": {"agree": 2, "disagree": 0}, "on_each_pair's_order": {"agree": 1, "disagree": 0}, "mean_difference": 0.055, "mean_absolute_difference_as_percent_of_the_mean_size": 0.9, "mean_absolute_difference_in_changes_between_members_as_percent_of_their_mean_size": 2.3}}}]}